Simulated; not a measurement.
{"formula": "KMnPuBr6", "space_group": "P-31c", "property": "relaxed structure and formation energy", "method": {"name": "r²SCAN+U (U = 1.7 eV on Mn and 1 eV on Pu)", "program": "dft", "known_error": "On 18 oxides and halides of Np and Pu in our tests, each left out of the fit of its elements' energies, it missed measured formation enthalpies by 0.04 eV per atom on average, but, partly against estimated enthalpies, it put some halides 0.05 to 0.27 too low."}, "notes": ["A learned potential took the relaxation's first steps, and DFT finished it. No distortion of lower symmetry was looked for, except any that an order of spins or orbitals brings, so the crystal may be unstable against one.", "The values with spin–orbit coupling rest on a further run, with no atom moved and the spins started along c. All the others leave it out.", "The hull is built from a list of measured and predicted phases of these elements, in the same method. Most of those were relaxed by a learned potential and then loosely by DFT, which in a few left the potential's cell as it was.", "The energies of the metals with a U, and of O₂, F₂ and Cl₂, each have a shift that is fitted to measured formation enthalpies.", "The density takes Pu's mass number as 244.", "The formation energy is relative to bcc K, Mn's fitted energy, Pu's fitted energy and solid Br₂.", "Our list of phases has no other structure of this formula, so none was compared.", "The moments on plutonium are the spins alone, without the orbital moment, which opposes the spin and is usually as large or larger. The real moments on plutonium, and their order, may be quite different, or they may vanish. With five 5f electrons plutonium's real moment is about 1 μB at most, and with six it is zero, so a larger spin here doesn't mean a larger real moment.", "Plutonium has no stable isotope, so this crystal is radioactive.", "The formation energy isn't corrected for spin–orbit coupling.", "In our tests on five chlorides and bromides, the gap in r²SCAN with a U was up to 1.5 eV too narrow.", "With spin–orbit coupling a gap in r²SCAN+U is usually too narrow, so it needn't be nearer the real one than the gap without.", "r²SCAN+U can choose the wrong magnetic order, or give one to a crystal that really has none."], "caution": "Some of these results are doubtful; see the notes after them.", "structure": {"cell": {"a": 7.249, "c": 14.17}, "sites": [["K", "2b", 0, 0, 0], ["Mn", "2c", "1/3", "2/3", 0.25], ["Pu", "2d", "2/3", "1/3", 0.25], ["Br", "12i", 0.0185, 0.375, 0.1379]], "relaxed_in": "r²SCAN+U (U = 1.7 eV on Mn and 1 eV on Pu)", "before_relaxation": {"source": "a calculated one from the Alexandria database", "space_group": "P-31c", "cell": {"a": 7.254, "c": 14.529}, "sites": [["K", "2b", 0, 0, 0], ["Mn", "2c", "1/3", "2/3", 0.25], ["Pu", "2d", "2/3", "1/3", 0.25], ["Br", "12i", 0.0185, 0.3766, 0.1412]]}}, "values": {"formation_energy_eV_per_atom": -1.751, "energy_above_hull_meV_per_atom": 20, "band_gap_eV": 1.98, "gap_is_direct": true, "least_direct_gap_eV": 1.98, "density_g_per_cm3": 4.21, "volume_Å3_per_atom": 35.82, "magnetic_order": "antiferromagnetic", "kind_of_order_is_decided_in_this_method": true, "net_moment_μB_per_formula_unit": 0.0, "band_gap_with_spin_orbit_eV": 1.83, "dimensions_of_bonding": 3, "is_polar": false, "nearest_neighbours_Å": {"Mn–Br": 2.72, "Pu–Br": 2.89, "K–Br": 3.3}, "neighbours": {"K": "6 Br at 3.30 Å [KBr₆ octahedron]", "Mn": "6 Br at 2.72 Å [MnBr₆ octahedron, angles 87 to 95°]", "Pu": "6 Br at 2.89 Å [PuBr₆ octahedron, angles 80 to 95°]", "Br": "1 Mn at 2.72 Å, 1 Pu at 2.89 Å and 1 K at 3.30 Å"}, "lowest_mixture_of_other_formulas": [{"formula": "K2PuBr5", "space_group": "Pnma", "share_of_atoms": 0.444, "formation_energy_eV_per_atom": -2.038, "structure_is_by_analogy": true}, {"formula": "MnBr2", "space_group": "R-3m", "share_of_atoms": 0.333, "formation_energy_eV_per_atom": -1.272, "structure_is_from": "the Materials Project"}, {"formula": "PuBr3", "space_group": "C2/m", "share_of_atoms": 0.222, "formation_energy_eV_per_atom": -1.983, "structure_is_from": "the Materials Project"}], "energy_above_that_mixture_meV_per_atom": 20}, "notes_on_the_results": {"notes": ["Through its 6 Br, Mn shares edges with 3 Pu. Through its 6 Br, Pu shares edges with 3 Mn. That count leaves out K.", "An order of the f orbitals strains the crystal by up to 0.2% and shifts atoms by up to 0.02 Å, which is averaged out in the structure that is given.", "Occupations of the d and f shells' natural orbitals, out of 1 for each spin, with U = 1.7 eV on Mn and 1 eV on Pu: Mn, majority 1.00 × 5 and minority 0.09 × 2, 0.02 × 3; Pu, majority 1.00, 0.99 × 4, 0.08, 0.07 and minority 0.04 × 2, 0.03, 0.01 × 3, 0.00. These 5f orbitals are found without spin–orbit coupling, which would mix them, so the real states are combinations of them.", "The electrons with a U may settle in several states, and this is the lowest that a search found in this cell. The orbitals with a U have less symmetry than the starting structure, and the atoms were free to follow.", "The band gap is direct, at M. The valence bands are as high at L, to within 0.01 eV."]}, "run_times": {"relaxation_and_ground_state": ["The learned potential PET-OMat, first guess at the structure, which DFT may not use (18 atoms): 9 s on 4 vCPUs (AMD EPYC).", "r²SCAN+U single point, 13 runs (18 atoms, spin-polarised): from 53 s (8 k-points, light settings) to 7.6 min (32 k-points) on 4 vCPUs (Intel Xeon), summing to 38 min.", "r²SCAN+U single point, 18 runs (spin-polarised): from 19 s (18 atoms, 24 k-points, light settings) to 5.2 min (18 atoms, 32 k-points) on 16 vCPUs (Intel Xeon), summing to 20 min.", "r²SCAN+U search for the lowest filling of the orbitals, 3 runs (18 atoms, 4 k-points, spin-polarised, light settings): 54 s to 22 min each on 4 vCPUs (Intel Xeon), summing to 35 min.", "r²SCAN+U single point, with its SCF unconverged, 2 runs (18 atoms, 32 k-points, spin-polarised): 14 to 21 min each on 4 vCPUs (Intel Xeon).", "r²SCAN+U relaxation, 6 runs (18 atoms, spin-polarised): from 1.8 min (16 k-points, 3 steps) to 10 min (32 k-points, 8 steps) on 16 vCPUs (Intel Xeon), summing to 31 min.", "r²SCAN+U single point with band energies, 3 runs (18 atoms, spin-polarised): from 43 s (12 k-points, bands at 10 k-points) to 2.4 min (60 k-points, bands at 27 k-points) on 16 vCPUs (Intel Xeon), summing to 5.1 min.", "r²SCAN+U+SOC single point with band energies (18 atoms, 12 k-points, bands at 10 k-points): 10 min on 16 vCPUs (Intel Xeon).", "r²SCAN+U+SOC single point with band energies (18 atoms, 12 k-points, with a search for the band edges over many further k-points): 75 min on 32 vCPUs (Intel Xeon).", "Together these used 65 vCPU-hours."]}}